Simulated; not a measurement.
{"material": "Nb(110) on Ti-ended Ti₂AlC(0001) (211 MAX structure)", "family": "metal films on conducting carbides and nitrides", "design": {"metal": "Nb(110)", "substrate": "Ti2AlC(0001):Ti"}, "interface": "Nb(110) on Ti-ended Ti₂AlC(0001) (211 MAX structure)", "metal_structure": "bcc", "model": "A clean film on a clean face, at 0 K. It is strained to a common cell with at least six of its atoms to a layer, and never to a smaller one or a multiple of that, even where the two lattices match, so it usually meets the face at many different sites. The work of adhesion is the work to part them, or twice the metal's surface energy if that is less. The contact angle follows from it by the Young–Dupré equation.", "method": "r²SCAN+rVV10 with PAW at 450 eV, in the DFT code. The learned potential PET-MAD searched for the face's reconstruction and the film's placing, and DFT relaxed the lowest that it found, with the ceramic's lower half held and the film's outer layers rigid. There is no dipole correction. Each material's crystal and surface energy, and an insulator's band edges, were calculated once beforehand, and aren't among this design's timed runs.", "check_against_measurements": {"summary": "The work of adhesion was compared with published wetting, mostly read at second hand (Samsonov 1980, Xiao 1996, Nicholas 1998, Frage 2002, and others). Nearly all is of liquid drops, whose works were divided by 0.78, the median ratio of the liquids' measured tensions to the calculated surface energies. Only six pairs on these crystals were scored, too few for a verdict. Changes between Ag, Cu, Co and Ni on TiN were 0.89 J/m² off, against 1.68 for predicting none. The one change of substrate was 2.7 J/m² off, against a single doubtful angle for Co on ZrN, so the least change is supported only for a change of metal. On TiN and TiC, Ag, Cu, Co and Sn came out 0.5 to 1.2 J/m² too high. Pairs that reacted in the laboratory or were disputed were left out, though some are allowed here, such as Co on TiC. The angle was not scored, and the height is unchecked. Those six are all on the rock salt structure. Two that were found later, Cu on Mo₂C and Ag on Ti₂SnC, were missed by 0.1 and 0.2 J/m². The second was calculated to wet fully, so its value is just twice silver's surface energy. The other structures are unchecked, as are films of Sb, Bi and compounds.", "properties": {"work of adhesion": {"bar": "missed, with an error in a change of 1.30 J/m² where at most 0.45 was allowed, on 4 independent changes where 8 were needed", "least_change_taken_as_resolved": "1.5 J/m²"}}}, "warnings": ["This face's ending names its highest atoms, or an ionic crystal's highest cation, which needn't make up its whole outer plane."], "work_of_adhesion_J_per_m2": 4.54, "work_to_part_J_per_m2": 4.54, "work_to_part_before_sides_relax_J_per_m2": 4.63, "work_to_part_by_PET_MAD_J_per_m2": 4.27, "contact_angle_degrees": 34, "metal_surface_energy_J_per_m2": 2.48, "ceramic_surface_energy_mean_of_both_faces_J_per_m2": 2.33, "first_layer_above_highest_ceramic_atom_angstrom": 2.5, "first_layer_to_nearest_ceramic_atom": {"Nb–Al": {"least_angstrom": 7.26, "mean_angstrom": 7.26}, "Nb–Ti": {"least_angstrom": 2.89, "mean_angstrom": 2.91}, "Nb–C": {"least_angstrom": 3.71, "mean_angstrom": 3.83}}, "in_the_top_angstrom_of_a_cell_of_the_bare_face": "1 Ti", "area_angstrom2": 80.5, "film_principal_strains": [-0.0136, -0.0335], "angle_as_laid_between_film_shortest_in_plane_bond_and_face_shortest_repeat_degrees": 0.0, "k_mesh": [5, 2, 1], "crystals": ["Ti₂AlC is indexed in P63/mmc, with a = 3.049 Å, c = 13.687 Å, as DFT relaxed it. It started from the Materials Project's entry mp-12990, which PET-MAD relaxed first."], "structure_relaxed_by_PET_MAD": {"cell_angstrom": [[-4.574, 2.641, 0.0], [-7.624, -13.204, 0.0], [0.0, 0.0, 32.173]], "elements": ["Al", "Al", "Al", "Al", "Al", "Al", "Al", "Al", "Al", "Al", "Ti", "Ti", "Ti", "Ti", "Ti", "Ti", "Ti", "Ti", "Ti", "Ti", "C", "C", "C", "C", "C", "C", "C", "C", "C", "C", "Ti", "Ti", "Ti", "Ti", "Ti", "Ti", "Ti", "Ti", "Ti", "Ti", "Al", "Al", "Al", "Al", "Al", "Al", "Al", "Al", "Al", "Al", "Ti", "Ti", "Ti", "Ti", "Ti", "Ti", "Ti", "Ti", "Ti", "Ti", "C", "C", "C", "C", "C", "C", "C", "C", "C", "C", "Ti", "Ti", "Ti", "Ti", "Ti", "Ti", "Ti", "Ti", "Ti", "Ti", "Nb", "Nb", "Nb", "Nb", "Nb", "Nb", "Nb", "Nb", "Nb", "Nb", "Nb", "Nb", "Nb", "Nb", "Nb", "Nb", "Nb", "Nb", "Nb", "Nb", "Nb", "Nb", "Nb", "Nb", "Nb", "Nb", "Nb", "Nb", "Nb", "Nb", "Nb", "Nb", "Nb", "Nb", "Nb", "Nb", "Nb", "Nb", "Nb", "Nb", "Nb", "Nb", "Nb", "Nb"], "positions_angstrom": [[-9.149, -8.803, 5.5], [-7.624, -11.444, 5.5], [-7.624, -6.162, 5.5], [-6.099, -8.803, 5.5], [-6.099, -3.521, 5.5], [-4.574, -6.162, 5.5], [-4.574, -0.88, 5.5], [-3.05, -3.521, 5.5], [-3.05, 1.76, 5.5], [-1.525, -0.88, 5.5], [-7.624, -9.683, 7.73], [-10.674, -9.683, 7.73], [-6.099, -7.042, 7.73], [-9.149, -7.042, 7.73], [-4.575, -4.402, 7.73], [-7.624, -4.402, 7.73], [-3.05, -1.761, 7.73], [-6.099, -1.761, 7.73], [-1.525, 0.88, 7.73], [-4.575, 0.88, 7.73], [-6.099, -10.564, 8.892], [-9.149, -10.564, 8.892], [-4.574, -7.923, 8.892], [-7.624, -7.923, 8.892], [-3.05, -5.282, 8.892], [-6.099, -5.282, 8.892], [-1.525, -2.641, 8.892], [-4.574, -2.641, 8.892], [-0.0, -0.0, 8.892], [-3.05, -0.0, 8.892], [-9.148, -8.803, 10.03], [-7.624, -11.444, 10.03], [-7.624, -6.162, 10.03], [-6.099, -8.803, 10.03], [-6.099, -3.521, 10.03], [-4.574, -6.162, 10.03], [-4.574, -0.88, 10.03], [-3.049, -3.521, 10.03], [-3.049, 1.76, 10.03], [-1.525, -0.88, 10.03], [-7.632, -9.675, 12.309], [-10.681, -9.678, 12.307], [-6.099, -7.038, 12.31], [-9.154, -7.035, 12.31], [-4.564, -4.404, 12.306], [-7.617, -4.401, 12.308], [-3.043, -1.764, 12.303], [-6.089, -1.764, 12.304], [-1.529, 0.882, 12.305], [-4.573, 0.879, 12.303], [-9.168, -8.793, 14.592], [-7.641, -11.437, 14.588], [-7.623, -6.16, 14.596], [-6.112, -8.796, 14.595], [-6.07, -3.532, 14.592], [-4.557, -6.168, 14.594], [-4.556, -0.892, 14.588], [-3.021, -3.533, 14.59], [-10.681, -11.444, 14.586], [-1.519, -0.887, 14.586], [-6.13, -10.554, 15.737], [-9.174, -10.557, 15.731], [-4.574, -7.922, 15.738], [-7.645, -7.916, 15.74], [-3.011, -5.293, 15.733], [-6.074, -5.289, 15.735], [-1.499, -2.651, 15.732], [-4.536, -2.654, 15.734], [-0.011, 0.001, 15.728], [-3.042, -0.005, 15.728], [-7.674, -9.673, 16.91], [-10.708, -9.674, 16.904], [-6.106, -7.045, 16.898], [-9.19, -7.036, 16.908], [-4.516, -4.416, 16.899], [-7.589, -4.413, 16.896], [-3.009, -1.765, 16.9], [-6.042, -1.771, 16.901], [-1.537, 0.886, 16.899], [-4.558, 0.881, 16.899], [-9.301, -0.376, 19.462], [-6.516, -0.402, 19.456], [-8.28, 2.196, 19.447], [-10.2, -3.059, 19.467], [-7.483, -3.02, 19.465], [-11.056, -5.819, 19.448], [-8.334, -5.762, 19.456], [-12.013, -8.489, 19.433], [-13.806, -5.852, 19.438], [-13.076, -11.058, 19.44], [-14.821, -8.462, 19.436], [-10.122, 0.857, 21.896], [-7.339, 0.852, 21.892], [-4.551, 0.841, 21.89], [-11.085, -1.794, 21.907], [-8.322, -1.786, 21.902], [-12.02, -4.455, 21.906], [-9.266, -4.446, 21.91], [-12.975, -7.105, 21.89], [-10.207, -7.102, 21.897], [-13.96, -9.733, 21.887], [-11.177, -9.742, 21.887], [-9.19, -0.488, 24.343], [-6.417, -0.488, 24.343], [-8.219, 2.153, 24.343], [-10.16, -3.129, 24.343], [-7.388, -3.129, 24.343], [-11.13, -5.77, 24.343], [-8.358, -5.77, 24.343], [-12.1, -8.411, 24.343], [-13.902, -5.77, 24.343], [-13.071, -11.052, 24.343], [-14.873, -8.411, 24.343], [-10.091, 0.832, 26.673], [-7.318, 0.832, 26.673], [-4.546, 0.832, 26.673], [-11.061, -1.808, 26.673], [-8.289, -1.808, 26.673], [-12.031, -4.449, 26.673], [-9.259, -4.449, 26.673], [-13.001, -7.09, 26.673], [-10.229, -7.09, 26.673], [-13.972, -9.731, 26.673], [-11.2, -9.731, 26.673]]}, "structure_relaxed_by_DFT": {"cell_angstrom": [[-4.574, 2.641, 0.0], [-7.624, -13.204, 0.0], [0.0, 0.0, 32.173]], "elements": ["Al", "Al", "Al", "Al", "Al", "Al", "Al", "Al", "Al", "Al", "Ti", "Ti", "Ti", "Ti", "Ti", "Ti", "Ti", "Ti", "Ti", "Ti", "C", "C", "C", "C", "C", "C", "C", "C", "C", "C", "Ti", "Ti", "Ti", "Ti", "Ti", "Ti", "Ti", "Ti", "Ti", "Ti", "Al", "Al", "Al", "Al", "Al", "Al", "Al", "Al", "Al", "Al", "Ti", "Ti", "Ti", "Ti", "Ti", "Ti", "Ti", "Ti", "Ti", "Ti", "C", "C", "C", "C", "C", "C", "C", "C", "C", "C", "Ti", "Ti", "Ti", "Ti", "Ti", "Ti", "Ti", "Ti", "Ti", "Ti", "Nb", "Nb", "Nb", "Nb", "Nb", "Nb", "Nb", "Nb", "Nb", "Nb", "Nb", "Nb", "Nb", "Nb", "Nb", "Nb", "Nb", "Nb", "Nb", "Nb", "Nb", "Nb", "Nb", "Nb", "Nb", "Nb", "Nb", "Nb", "Nb", "Nb", "Nb", "Nb", "Nb", "Nb", "Nb", "Nb", "Nb", "Nb", "Nb", "Nb", "Nb", "Nb", "Nb", "Nb"], "positions_angstrom": [[-9.149, -8.803, 5.5], [-7.624, -11.444, 5.5], [-7.624, -6.162, 5.5], [-6.099, -8.803, 5.5], [-6.099, -3.521, 5.5], [-4.574, -6.162, 5.5], [-4.574, -0.88, 5.5], [-3.05, -3.521, 5.5], [-3.05, 1.76, 5.5], [-1.525, -0.88, 5.5], [-7.624, -9.683, 7.73], [-10.674, -9.683, 7.73], [-6.099, -7.042, 7.73], [-9.149, -7.042, 7.73], [-4.575, -4.402, 7.73], [-7.624, -4.402, 7.73], [-3.05, -1.761, 7.73], [-6.099, -1.761, 7.73], [-1.525, 0.88, 7.73], [-4.575, 0.88, 7.73], [-6.099, -10.564, 8.892], [-9.149, -10.564, 8.892], [-4.574, -7.923, 8.892], [-7.624, -7.923, 8.892], [-3.05, -5.282, 8.892], [-6.099, -5.282, 8.892], [-1.525, -2.641, 8.892], [-4.574, -2.641, 8.892], [-0.0, -0.0, 8.892], [-3.05, -0.0, 8.892], [-9.148, -8.803, 10.03], [-7.624, -11.444, 10.03], [-7.624, -6.162, 10.03], [-6.099, -8.803, 10.03], [-6.099, -3.521, 10.03], [-4.574, -6.162, 10.03], [-4.574, -0.88, 10.03], [-3.049, -3.521, 10.03], [-3.049, 1.76, 10.03], [-1.525, -0.88, 10.03], [-7.625, -9.675, 12.314], [-10.675, -9.678, 12.309], [-6.093, -7.037, 12.321], [-9.146, -7.034, 12.318], [-4.566, -4.408, 12.318], [-7.616, -4.402, 12.321], [-3.045, -1.77, 12.308], [-6.092, -1.771, 12.313], [-1.526, 0.881, 12.306], [-4.573, 0.875, 12.306], [-9.161, -8.797, 14.596], [-7.636, -11.438, 14.586], [-7.619, -6.165, 14.612], [-6.105, -8.801, 14.606], [-6.078, -3.533, 14.604], [-4.559, -6.171, 14.612], [-4.56, -0.888, 14.583], [-3.03, -3.533, 14.593], [-10.679, -11.441, 14.58], [-1.521, -0.883, 14.578], [-6.124, -10.562, 15.732], [-9.172, -10.56, 15.721], [-4.567, -7.931, 15.756], [-7.637, -7.926, 15.744], [-3.016, -5.292, 15.75], [-6.074, -5.293, 15.759], [-1.505, -2.643, 15.723], [-4.544, -2.647, 15.736], [-0.012, 0.003, 15.716], [-3.045, 0.001, 15.716], [-7.669, -9.69, 16.919], [-10.71, -9.685, 16.91], [-6.102, -7.059, 16.925], [-9.182, -7.056, 16.926], [-4.526, -4.402, 16.913], [-7.594, -4.412, 16.92], [-3.016, -1.754, 16.899], [-6.051, -1.755, 16.904], [-1.54, 0.882, 16.902], [-4.564, 0.885, 16.898], [-9.308, -0.356, 19.433], [-6.519, -0.382, 19.421], [-8.273, 2.21, 19.413], [-10.21, -3.052, 19.439], [-7.485, -3.004, 19.44], [-11.075, -5.834, 19.44], [-8.354, -5.766, 19.437], [-12.003, -8.508, 19.43], [-13.81, -5.872, 19.439], [-13.064, -11.056, 19.412], [-14.81, -8.472, 19.42], [-10.144, 0.854, 21.851], [-7.35, 0.852, 21.843], [-4.551, 0.846, 21.843], [-11.109, -1.794, 21.878], [-8.349, -1.789, 21.865], [-12.013, -4.446, 21.886], [-9.277, -4.441, 21.884], [-12.946, -7.094, 21.87], [-10.183, -7.091, 21.882], [-13.949, -9.726, 21.848], [-11.154, -9.733, 21.857], [-9.19, -0.484, 24.248], [-6.418, -0.484, 24.248], [-8.22, 2.157, 24.248], [-10.16, -3.124, 24.248], [-7.388, -3.124, 24.248], [-11.13, -5.765, 24.248], [-8.358, -5.765, 24.248], [-12.101, -8.406, 24.248], [-13.903, -5.765, 24.248], [-13.071, -11.047, 24.248], [-14.873, -8.406, 24.248], [-10.091, 0.837, 26.578], [-7.319, 0.837, 26.578], [-4.546, 0.837, 26.578], [-11.061, -1.804, 26.578], [-8.289, -1.804, 26.578], [-12.031, -4.445, 26.578], [-9.259, -4.445, 26.578], [-13.002, -7.086, 26.578], [-10.229, -7.086, 26.578], [-13.972, -9.726, 26.578], [-11.2, -9.726, 26.578]]}, "run_times": ["search of a film's placings with PET-MAD (124 atoms): 45 s on 16 vCPUs (AMD EPYC).", "r²SCAN+rVV10 relaxation of a slab, 5 runs (44 to 124 atoms): 38 to 202 s each on 16 vCPUs (AMD EPYC)."]}